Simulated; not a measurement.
{"formula": "CoNi5", "space_group": "C2/m", "property": "surface energy and work function", "of": {"face": "(2 0 -1)", "terminations": ["CoNi2, with 3 Ni at 2.01 Å beneath it as cut", "3 Ni, with CoNi2 at 2.01 Å beneath it as cut"]}, "method": {"name": "r²SCAN on a slab", "program": "dft", "known_error": "In our r²SCAN tests on four faces of Fe and Ni, work functions were 0.25 to 1.0 eV too low, and Fe's mean surface energy matched measurement; other magnets' are untested."}, "notes": ["The slab was started in the crystal's magnetic order, and no other was tried at the face.", "The surface stress is rough: in our test on one face of a metal, it went from 0.8 to 1.9 N/m with the mesh and the thickness.", "The moments are sizes, for each element's outermost atoms, however deep those lie. Each is within a sphere whose radius is about 0.4 of its atom's shortest bond, so a change in that bond at the face changes the value by that alone.", "The cut breaks 38.1 Ni–Ni (2.45 to 2.47 Å) and 19.1 Co–Ni (2.45 to 2.46 Å) bonds per nm², for the two new faces together.", "The slab's two sides differ, so its energy and stress are their means, and any pair of numbers is in the order of the terminations.", "The slab is bare and stoichiometric. A learned potential (PET-OMat) chose its cut and starting positions, from which r²SCAN relaxed it, with its middle held. A reconstruction may have been missed, and no other thickness was tried.", "The remaining notes are on the crystal's structure and ground state.", "r²SCAN puts the magnetic metals Cr, Fe and Co too low in energy beside many of their compounds, so one that has been made can seem unstable, most of all where that element is among its competing phases.", "r²SCAN can give a metal moments that are too large, or that the real one lacks, and can choose the wrong order."], "values": {"mean_surface_energy_J_per_m2": 2.18, "work_function_eV": [4.98, 4.87], "mean_tensile_surface_stress_averaged_over_directions_N_per_m": 2.2, "outer_atoms_move_out_from_slab_middle_A": [{"Ni": -0.02, "Co": -0.05}, {"Ni": -0.03}], "moment_within_spheres_of_topmost_atoms_μB": [{"Ni": 0.81, "Co": 2.04}, {"Ni": 0.86, "Co": 2.01}], "their_moment_within_spheres_in_the_crystal_μB": [{"Ni": 0.77, "Co": 1.99}, {"Ni": 0.8, "Co": 1.99}]}, "structure": {"cell": {"a": 10.784, "b": 2.454, "c": 4.908, "beta": 103.1}, "sites": [["Co", "2a", 0, 0, 0], ["Ni", "2c", 0, 0, 0.5], ["Ni", "4i", 0.3332, 0, 0.1663], ["Ni", "4i", 0.3346, 0, 0.6666]], "relaxed_in": "r²SCAN", "starting_structure": "a calculated one from the Alexandria database", "slab": {"atoms": 18, "thickness_A": 12.1, "surface_cell": {"a": 2.45, "b": 6.53, "gamma": 79.2}}}, "ground_state": {"method": "r²SCAN", "program": "dft", "energy_above_hull_meV_per_atom": 9, "magnetic_order": "ferromagnetic"}, "run_times": {"this_property": ["The learned potential PET-OMat, first guess at the structure, which DFT may not use (6 atoms): 6 s on 4 vCPUs (Intel Xeon).", "The learned potential PET-OMat, screening and relaxations of candidate slabs, 4 runs (at most 96 atoms): from 20 s (1 face) to 2.0 min (14 faces) on 16 vCPUs (AMD EPYC), summing to 3.8 min.", "r²SCAN relaxation in a fixed cell, 4 runs (spin-polarised, cell with vacuum, 4 steps): from 26 s (12 atoms, 120 k-points) to 2.9 min (18 atoms, 105 k-points) on 16 vCPUs (AMD EPYC), summing to 7.0 min.", "r²SCAN single point, 8 runs (spin-polarised): from 44 s (12 atoms, 276 k-points, cell with vacuum) to 3.3 min (36 atoms, 138 k-points, cell with vacuum) on 16 vCPUs (AMD EPYC), summing to 14 min.", "Together these used 6.5 vCPU-hours.", "These runs were for 4 cuts of its faces together."]}}